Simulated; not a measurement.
{"formula": "Ba3CaAu", "space_group": "Pm-3m", "property": "relaxed structure and formation energy", "method": {"name": "r²SCAN", "program": "dft", "known_error": "On alloys and other crystals with few anions or none in our tests, it missed measured formation enthalpies by 0.05 eV per atom and volumes by 1.5% on average. Its competing phases and elements may have used any of our builds. Put on one zero, their energies agreed within 0.13 meV per atom in nine of ten, but about one magnetic run in fifty ended in another state."}, "notes": ["A learned potential took the relaxation's first steps, and DFT finished it. No distortion of lower symmetry was looked for, except any that an order of spins or orbitals brings, so the crystal may be unstable against one.", "The values with spin–orbit coupling rest on a further run, with no atom moved. All the others leave it out.", "The hull is built from a list of measured and predicted phases of these elements, in the same method. Most of those were relaxed by a learned potential and then loosely by DFT, which in a few left the potential's cell as it was.", "In our tests the cohesive energies of 22 transition metals missed by 0.4 eV per atom on average, and a compound carries its elements' errors in proportion.", "The states at the Fermi level are averaged over about 0.1 eV.", "The formation energy is relative to bcc Ba, fcc Ca and fcc Au.", "Our list of phases has no other structure of this formula, so none was compared."], "structure": {"cell": {"a": 6.458}, "sites": [["Ba", "3c", 0, 0.5, 0.5], ["Ca", "1a", 0, 0, 0], ["Au", "1b", 0.5, 0.5, 0.5]], "relaxed_in": "r²SCAN", "before_relaxation": {"source": "a calculated one from the Alexandria database", "space_group": "Pm-3m", "cell": {"a": 6.471}, "sites": [["Ba", "3c", 0, 0.5, 0.5], ["Ca", "1a", 0, 0, 0], ["Au", "1b", 0.5, 0.5, 0.5]]}}, "values": {"formation_energy_eV_per_atom": -0.301, "energy_above_hull_meV_per_atom": 68, "cohesive_energy_eV_per_atom": 2.62, "band_gap_eV": 0.0, "states_at_fermi_level_per_eV_per_atom": 0.71, "unenhanced_sommerfeld_coefficient_mJ_per_K2_per_mol_of_atoms": 1.68, "density_g_per_cm3": 4.0, "volume_Å3_per_atom": 53.87, "magnetic_order": "none", "formation_energy_with_spin_orbit_eV_per_atom": -0.302, "band_gap_with_spin_orbit_eV": 0.0, "states_at_fermi_level_with_spin_orbit_per_eV_per_atom": 0.74, "dimensions_of_bonding": 3, "is_polar": false, "nearest_neighbours_Å": {"Ba–Au": 3.23, "Ba–Ca": 4.57}, "neighbours": {"Ba": "2 Au at 3.23 Å (180° apart), 8 Ba at 4.57 Å and 4 Ca at 4.57 Å", "Ca": "12 Ba at 4.57 Å [cuboctahedron]", "Au": "6 Ba at 3.23 Å [octahedron]"}, "energy_above_that_mixture_meV_per_atom": 68}, "notes_on_the_results": {"notes": ["No lower state came from starting with parallel or opposed spins."]}, "run_times": {"relaxation_and_ground_state": ["The learned potential PET-MAD, first guess at the structure, which DFT may not use (5 atoms): 13 s on 4 vCPUs (Intel Xeon).", "r²SCAN single point, 6 runs: from 6 s (5 atoms, 128 k-points, light settings) to 49 s (10 atoms, 64 k-points, spin-polarised, light settings) on 4 vCPUs, summing to 1.9 min.", "r²SCAN relaxation, 2 runs (5 atoms): 12 s (128 k-points, 4 steps) and 21 s (500 k-points, 3 steps) on 4 vCPUs (Intel Xeon).", "r²SCAN single point with band energies (5 atoms, 256 k-points, bands at 44 k-points): 20 s on 4 vCPUs (Intel Xeon).", "r²SCAN single point with density of states (5 atoms, 5×5×5 k-mesh, 10×10×10 k-mesh for the density of states): 13 s on 4 vCPUs (AMD EPYC).", "r²SCAN+SOC single point with density of states (5 atoms, 5×5×5 k-mesh, 10×10×10 k-mesh for the density of states): 17 s on 16 vCPUs (AMD EPYC).", "Together these used 18 vCPU-minutes."]}}